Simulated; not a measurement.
{"formula": "LiTa3O8", "space_group": "C2/c", "property": "point defect", "of": {"defect": "F on O's site", "site": ["O", "8f", 0.1461, 0.0491, 0.064]}, "method": {"name": "HSE06 supercell at one k-point, with the atoms held where r²SCAN left them after a search in PBEsol, and corrected for its size", "program": "VASP 6.6.1, with our DFT code for the band gap and the permittivities, and pydefect 0.10.1 for the correction"}, "notes": ["Only the nearest neighbours are listed, so longer bonds may be left out.", "In such a compound of Ta, HSE06's gap may be too wide as well as too narrow, and the levels' depths err with it.", "The remaining notes are on the crystal's structure and ground state.", "In a wide-gap oxide of Ti, V, Nb, Ta, Mo or W, the gap in r²SCAN is typically 0 to 15% below the measured edge of absorption, by our tests."], "caution": "Some of these results are doubtful; see the notes after them.", "structure": {"cell": {"a": 9.429, "b": 11.566, "c": 5.045, "beta": 90.94}, "sites": [["Li", "4e", 0, 0.1572, 0.25], ["Ta", "4e", 0, 0.6692, 0.25], ["Ta", "8f", 0.2406, 0.0868, 0.7463], ["O", "8f", 0.1166, 0.3219, 0.0754], ["O", "8f", 0.1167, 0.1969, 0.6048], ["O", "8f", 0.1325, 0.4365, 0.5817], ["O", "8f", 0.1461, 0.0491, 0.064]], "relaxed_in": "r²SCAN", "starting_structure": "a measured one from the Crystallography Open Database"}, "values": {"host_band_gap_eV": 4.94, "stable_charges": [1, 0], "further_charges_may_be_stable": true, "transition_levels": [{"charges": "+1/0", "above_valence_band_eV": null, "below_conduction_band_eV": null}]}, "ground_state": {"method": "r²SCAN", "program": "our DFT code", "energy_above_hull_meV_per_atom": 0, "magnetic_order": "none"}, "notes_on_the_results": {"notes": ["Charges from +1 to −1 were calculated, in a supercell of 96 atoms whose images lie 10.1 Å apart. There, at one mean-value k-point, away from Γ, VASP relaxed twelve defect structures with PBEsol, and then, with r²SCAN, the best at each charge that the defect held. A relaxation stops, often at its first step in the second functional, once it is predicted to gain under 4 meV more in the first or 8 meV in the second, and that gain is counted. One that runs out of steps may have up to 50 meV left. The size correction (after Kumagai and Oba) uses a static permittivity of 24 to 30 by axis. Of three sites it is on the one that is lowest at a charge of +1, by 0.03 and 0.32 eV in PBEsol. Its other charges were started only there, and on another site its levels may differ. Of the four sites that O has, only three were calculated.", "VASP then ran HSE06 on two of the defect's structures and on the perfect cell, with the atoms held. Those are the states that were stable in r²SCAN or might become so, and the hybrid hasn't tested any other charge. The valence-band top is the perfect cell's highest level, moved by r²SCAN's step from its k-point to the true top, and the gap of 4.9 eV is HSE06's by our DFT code. These values leave out spin–orbit coupling, which narrows the ground state's gap by 0.03 eV.", "As the Fermi level rises through the gap, the defect's charge goes from +1 to 0. (+1/0) isn't settled: at a charge of 0, the study in r²SCAN, with self-interaction taken out, traps its electron, and the hybrid binds it less than that study does, and by under 0.6 eV if at all, on a structure from that study. It isn't known whether the defect can turn negative.", "Counting from the valence-band top, the study from r²SCAN's energies, in the same gap, has (+1/0) at 4.61 eV. That study's energy at a charge of 0 isn't plain r²SCAN's, whose self-interaction tends to spread a carrier. The trapped electron's energy is taken from its orbital, as calculated in the same structure without that carrier.", "At a charge of +1, it has 2 Ta at 2.08 to 2.21 Å and 1 Li at 2.19 Å, where O had 2 Ta at 1.90 to 2.02 Å and 1 Li at 2.09 Å.", "With self-interaction taken out, the study in r²SCAN traps an electron 0.33 eV from the conduction-band bottom, at a charge of 0. Methods can differ by half an eV or more on such a carrier, even on one structure.", "At a charge of −1 the extra electrons spread widely from each of the search's usual starting structures that settled in PBEsol, whose conduction band lies too low. So four distorted starting structures were relaxed again at a k-point where that band lies 0.20 eV higher. None gave a settled structure with those electrons localised in the gap. A DX centre isn't ruled out.", "These further numbers aren't settled. A state at a charge of 0 isn't counted, since a carrier is bound less than in r²SCAN with its self-interaction taken out. If it is counted, then by HSE06's own states, at +1 and 0, (+1/0) lies 0.03 eV below the conduction-band bottom.", "No starting structure put a second electron into the first one's distortion, so a state with two may lie lower than any here, which would deepen its level or add one.", "The remaining notes are on the crystal's structure and ground state.", "The crystal's relaxation moved far from the starting structure."], "on_the_method": {"known_error": "Twenty donors' levels were 0.13 eV from measured ones on average, but the eight deeper than 0.1 eV were 0.3 off and the worst 1.2."}}, "run_times": {"this_property": ["Our DFT code, r²SCAN single point (24 atoms, 36 k-points): 11 s on 4 vCPUs (AMD EPYC).", "Our DFT code, HSE06 single point with band energies (24 atoms, 24 k-points, bands at 3 k-points): 90 s on 16 vCPUs (AMD EPYC).", "Our DFT code, r²SCAN single point with band energies (24 atoms, 90 k-points, bands at 4 k-points): 9 s on 16 vCPUs (AMD EPYC).", "Our DFT code, r²SCAN DFPT Γ-point phonons, permittivity and Born charges with their ground state (24 atoms, 36 k-points, further k-points of its own for the field's response): 46 s on 16 vCPUs (AMD EPYC).", "pydefect, finite-size charge corrections, 16 runs: 2 to 4 s each on 4 vCPUs (Intel Xeon), summing to 35 s.", "Its runs, timed or not, include those on the perfect crystal, and the semilocal search for the defect's structures."]}}